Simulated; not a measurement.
{"formula": "SrLa2MgRh", "space_group": "P4/mmm", "property": "Bader charges", "method": {"name": "r²SCAN, with Bader's analysis of the density", "program": "our DFT code", "known_error": "In our tests on over 100 crystals, our DFT code's and VASP's mean charges of an element differed by 0.01 e in the median, and by about 0.3 e at most, in perchlorates, where our DFT code's match a calculation with all the electrons."}, "notes": ["A Bader charge is not an oxidation state: in a salt it's usually smaller, and in an alloy it also counts how the atoms share the space.", "Our own script averages the atoms' charges, and gives any maximum of the density on a bond between two like atoms of a non-metal or metalloid to those atoms.", "Electrons between the atoms, as in an electride, count as an atom's unless the density has a maximum there."], "values": {"mean_charges_e": {"Sr": 0.9, "La": 0.66, "Mg": 0.83, "Rh": -3.0}, "mean_basin_volumes_Å3": {"Sr": 29.5, "La": 35.8, "Mg": 19.5, "Rh": 48.6}, "electrons_outside_the_atoms_per_formula_unit": 0.04}, "structure": {"cell": {"a": 5.555, "c": 5.502}, "sites": [["Sr", "1a", 0, 0, 0], ["La", "2e", 0, 0.5, 0.5], ["Mg", "1c", 0.5, 0.5, 0], ["Rh", "1d", 0.5, 0.5, 0.5]], "relaxed_in": "r²SCAN", "starting_structure": "a calculated one from the Alexandria database"}, "ground_state": {"method": "r²SCAN", "program": "our DFT code", "energy_above_hull_meV_per_atom": 81, "magnetic_order": "none"}, "notes_on_the_results": {"notes": ["The density has maxima away from the nuclei, whose 0.04 electrons per formula unit belong to no atom."]}, "run_times": {"this_property": ["Our DFT code, r²SCAN single point with Bader charges (5 atoms, 588 k-points): 20 s on 4 vCPUs (AMD EPYC)."]}}